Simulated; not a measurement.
{"formula": "Pd2Au5Ga", "space_group": "Pbam", "property": "optical response and colour of a metal", "method": {"name": "r²SCAN", "program": "dft", "known_error": "In our tests on 21 metals, its reflectance near 633 nm missed the measured one by 4 percentage points in the median, but by 19 to 28 in copper, TiN and AuAl₂, and in an earlier test by 38 in VN."}, "notes": ["The spectrum is that of independent particles, without local fields or spin–orbit coupling. The free electrons' damping isn't calculated, but taken as 0.1 eV. The transitions between bands are smeared by 0.1 eV, and their lifetimes, which would smooth peaks and dips, are left out.", "A reflectance is a flat surface's at normal incidence, and the colour is that of its mirror reflection in daylight. They and ε are means over polarisations. The film is free-standing and has that mean ε, and the sunlight is AM1.5G. The sphere is far smaller than the wavelength, and a value for a range is a mean over photon energy.", "r²SCAN puts the filled d bands of Au too high, so any transitions from them begin too low, in a true metal by some tenths of an eV.", "The lowest plasmon is taken as the first energy at which ε₁ rises through zero with an ε₂ under 2, or under 5 if that zero is sharp."], "values": {"unscreened_plasma_energy_of_free_electrons_eV": 5.11, "least_unscreened_plasma_energy_over_polarisations_eV": 4.56, "polarisation_of_plasmon_and_onset": "along c", "lowest_plasmon_eV": null, "interband_onset_eV": null, "reflectance_percent": {"450 nm": 51, "550 nm": 57, "633 nm": 62, "650 nm": 64}, "permittivity_at_633_nm": {"ε1": -8.0, "ε2": 13}, "interband_ε2": {"0.5 eV": 132, "0.75 eV": 67, "1 eV": 41, "1.25 eV": 26, "1.5 eV": 17, "2 eV": 13, "3 eV": 9.6, "5 eV": 5.6}, "plasmonic_quality_−ε1/ε2_at_633_nm": 0.62, "colour_CIELAB": {"L*": 80, "a*": 1, "b*": 6, "C*": 6}, "sunlight_absorbed_by_an_opaque_piece_percent": 31, "daylight_through_a_10_nm_film_percent": 32, "width_of_hyperbolic_range_eV": 0.0, "absorption_of_a_small_sphere_in_water_um2_per_um3": {"400 to 700 nm": 22, "700 to 1350 nm": 4.0}, "mean_interband_ε2_from_800_to_2500_nm": 48}, "structure": {"cell": {"a": 5.698, "b": 11.316, "c": 4.119}, "sites": [["Pd", "4g", 0.187, 0.3982, 0], ["Au", "2b", 0, 0, 0.5], ["Au", "4g", 0.1881, 0.1385, 0], ["Au", "4h", 0.0504, 0.7411, 0.5], ["Ga", "2d", 0, 0.5, 0.5]], "relaxed_in": "r²SCAN", "starting_structure": "a calculated one from the Alexandria database"}, "ground_state": {"method": "r²SCAN", "program": "dft", "energy_above_hull_meV_per_atom": 36, "magnetic_order": "none"}, "notes_on_the_results": {"notes": ["The free electrons' plasma energy is 5.11 eV (4.6 along a, 4.8 along b and 5.9 along c). The plasmon is given for light polarised along c, where the crystal conducts best. That polarisation's ε₁ first rises through zero at 5.85 eV, but with an ε₂ of 5.0 that is too damped to count as a plasmon. With such a loss a zero counts only if its width is under a fifth of its energy, and this one's width is more than that energy. That polarisation has no plasmon up to 24 eV.", "For light polarised along c, the ε₂ of the transitions between bands is already over 1 at 0.3 eV, the lowest energy that is looked at, so no onset is given.", "At 633 nm, depending on the polarisation, it reflects 59% along a, 60% along b and 67% along c, a contrast of 8 points.", "The absorption of a small sphere of it in water has no strong, clear peak between 0.5 and 5 eV, but rises to 71 μm² per μm³ by 5 eV. The sphere's plasmon needs ε₁ near −3.5 and a small ε₂.", "From 4.93 eV to 5.84 eV, ε₁ is negative for one polarisation and positive for another, and that is the widest of several such stretches. But to count as hyperbolic it has to be larger in size than ε₂ in both, and no such range is 0.05 eV wide. Within that stretch it comes nearest at 5.33 eV, where ε is 0.32 + 5.6i along a, 0.05 + 5.6i along b and −0.30 + 5.3i along c."]}, "run_times": {"this_property": ["r²SCAN single point with independent-particle optics (16 atoms, 240 k-points, 120-point k-mesh for the optics, 245 bands, k·p interpolation between the k-points): 96 s on 16 vCPUs (Intel Xeon)."]}}